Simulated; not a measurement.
{"formula": "Ti2AlC", "space_group": "P6_3/mmc", "property": "dilute substitutional solute", "of": {"solute": "N", "on_the_site_of": "C"}, "method": {"name": "r²SCAN supercell, relaxed in a fixed cell and corrected for its strain", "program": "dft", "known_error": "In pure non-magnetic metals, plain r²SCAN missed 22 measured heats of solution by 0.13 eV on average and up to 0.5, 32 changes of volume by 0.6 Å³ and up to 3.8, with transition metals' the worst, and 18 bindings with a vacancy by 0.07 eV and up to 0.2, and all three heats at saturation were 0.3 to 0.7 eV too high; no compound was checked."}, "notes": ["One atom of N took the place of one of C in a supercell of 96 atoms that repeats every 10.6 Å, and the atoms were relaxed in the fixed cell."], "structure": {"cell": {"a": 3.055, "c": 13.717}, "sites": [["Ti", "4f", "1/3", "2/3", 0.5834], ["Al", "2c", "1/3", "2/3", 0.25], ["C", "2a", 0, 0, 0]], "relaxed_in": "r²SCAN", "starting_structure": "a calculated one from the Materials Project"}, "values": {"replaces": "C", "heat_of_solution_from_its_element_eV": -4.3, "chemical_potential_of_the_replaced_atom_for_that_heat_from_its_element_eV": -2.12, "heat_of_solution_at_saturation_eV": -0.19, "change_of_volume_Å3_per_solute_atom": -4.2, "strongest_binding_with_a_neighbouring_vacancy_that_is_not_rare_at_that_chemical_potential_eV": -0.05, "that_vacancy_is_of": "C"}, "ground_state": {"method": "r²SCAN", "program": "dft", "energy_above_hull_meV_per_atom": 0, "magnetic_order": "none"}, "notes_on_the_results": {"notes": ["Its heat of solution on C is −4.30 eV, counted from N₂ molecules, so dissolving it gives off heat. That is for the growth of the host that favours the solute most, with a chemical potential, counted from the element at 0 K, of −2.12 eV for C, in equilibrium with solid TiAl from the Materials Project and solid Ti₃AlC from the Materials Project. At saturation the heat on C is −0.19 eV, with chemical potentials, counted from the elements at 0 K, of −3.61 eV for N and −1.62 eV for C, in equilibrium with solid Ti₂AlN from the Materials Project. With little or no cost even then, it may dissolve far beyond the dilute limit, or form a compound that isn't listed. The other elements' sites weren't calculated, and may be cheaper.", "Relaxing moves the nearest atoms: 6 Ti by 0.01 Å inwards. The N stays on the site, and as nearest neighbours has 6 Ti at 2.09 Å. By the cell's stress and the host's bulk modulus, each atom of N would shrink the crystal by 4.2 Å³, or 31% of a mean atom's volume. This state has no moments, and no run started with one on the solute.", "Its binding energy with a vacancy of C at 3.06 Å is −0.05 eV, so they repel. There the N, which is on C, hardly moves towards the empty site or away. With other neighbours it is 0.49 eV for Ti at 2.10 Å and −0.04 eV for Al at 3.86 Å. Each is counted from the solute and the vacancy in cells of their own, with every cell corrected for its strain. A lone vacancy takes 1.20 eV on C, 2.31 eV on Al and 5.34 eV on Ti, in the growth for which the heat of solution is given. The vacancies' order may differ at other chemical potentials. No other form of a vacancy was sought, such as one in which another element's atom has moved in or two neighbours have bonded, and that can be much cheaper. A kind that takes over 0.3 eV more than the cheapest is rare, and its binding doesn't count. Some of the cells behind the other figures, with a vacancy of Al, have moments that the real crystal may lack, though those largely cancel. Where a pair has such moments and its lone vacancy has none, its binding may be too high by what they gain.", "No site between the atoms was calculated. The cell without a vacancy was relaxed again after the N had been pushed 0.3 Å off its place, so that no symmetry could hold it. That gained no more than 0.02 eV. The cells with a vacancy kept their starting symmetry. A lower form may still have been missed. Zero-point motion and the entropy of vibrations are left out."]}, "run_times": {"this_property": ["Choice of a supercell: 2 s on 16 vCPUs (Intel Xeon).", "r²SCAN single point, 4 runs: from 13 s (8 atoms, 2,160 k-points) to 7.3 min (95 atoms, 18 k-points, spin-polarised) on 4 vCPUs, summing to 8.0 min.", "r²SCAN single point, 12 runs: from 60 s (95 atoms, 18 k-points, spin-polarised) to 6.5 min (95 atoms, 180 k-points) on 16 vCPUs, summing to 37 min.", "r²SCAN single point (95 atoms, 180 k-points, spin-polarised): 14 min on 32 vCPUs (Intel Xeon).", "r²SCAN relaxation in a fixed cell, 14 runs (18 k-points): from 33 s (96 atoms, 3 steps) to 13 min (95 atoms, spin-polarised, 4 steps) on 16 vCPUs, summing to 38 min.", "r²SCAN relaxation in a fixed cell, 2 runs (18 k-points): 7.4 min (95 atoms, 5 steps) and 8.0 min (96 atoms, 4 steps) on 4 vCPUs (Intel Xeon).", "Together these used 29 vCPU-hours.", "Its runs, timed or not, include those on the perfect crystal, but not any shared ones behind its elements' energies and its competing phases."]}}